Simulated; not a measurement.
{"formula": "La4Bi2Sb", "space_group": "I-42d", "property": "plasma frequency and Fermi velocity", "method": {"name": "r²SCAN+rVV10", "program": "The DFT code and BoltzTraP2 26.3.1", "known_error": "In our tests on 28 metals, its plasma frequencies missed the measured ones by 13% in the median and were mostly too high, most of all in the magnets Fe and FeSn, at 1.7 and 2.6 times the measured."}, "notes": ["BoltzTraP2 interpolated the bands from 126 irreducible k-points. The sums over the Fermi surface are at 300 K, without spin–orbit coupling. The plasma frequency is Drude's, unscreened. All electrons are taken to have one mean free path λ, which isn't calculated. Correlations that make electrons heavier are left out.", "These are the figures of the magnetic order that is given, and can change much with that order."], "caution": "The crystal's structure or ground state is in some doubt; see the notes after the results.", "structure": {"cell": {"a": 9.79, "c": 9.819}, "sites": [["La", "16e", 0.0704, 0.183, 0.3009], ["Bi", "8d", 0.3787, 0.25, 0.125], ["Sb", "4a", 0, 0, 0]], "relaxed_in": "r²SCAN+rVV10", "starting_structure": "a calculated one from the Alexandria database"}, "values": {"plasma_frequency_eV": 1.48, "rms_fermi_velocity_1e5_m_per_s": 1.69, "resistivity_times_mean_free_path_1e-16_ohm_m2": 42.9, "lowest_plasma_frequency_eV": 1.45, "highest_plasma_frequency_eV": 1.5, "resistivity_times_mean_free_path_along_best_axis_1e-16_ohm_m2": 40.8, "resistivity_times_mean_free_path_along_worst_axis_1e-16_ohm_m2": 47.9, "spin_polarisation_of_current_percent": 12}, "ground_state": {"method": "r²SCAN+rVV10", "program": "dft", "energy_above_hull_meV_per_atom": 17, "magnetic_order": "ferromagnetic"}, "notes_on_the_results": {"notes": ["The plasma frequency is 1.50 eV in the ab plane and 1.45 along c, with a root mean square of 1.48.", "The resistivity times λ is 40.8 × 10⁻¹⁶ Ω m² in the ab plane and 47.9 along c, with a harmonic mean of 42.9.", "The mean plasma frequency is 1.11 eV for the majority spin and 0.98 eV for the minority spin, which add in squares. In these sums the two spins have 0.36 and 0.62 states per eV and atom, with root-mean-square velocities of 2.09 and 1.42 × 10⁵ m/s. With one relaxation time, the current's spin polarisation is 12%, in favour of the majority spin.", "The remaining notes are on the crystal's structure and ground state.", "DFT often gives a metal weak moments that the real one lacks, so this one's may not be real."]}, "run_times": {"this_property": ["r²SCAN+rVV10 single point with band energies, 5 runs (14 atoms, 192 k-points, spin-polarised): from 76 s (bands at 27 k-points) to 4.3 min (bands at 320 k-points) on 16 vCPUs (AMD EPYC), summing to 13 min.", "BoltzTraP2, band interpolation and Boltzmann transport, 3 runs (14 atoms, 16 bands): from 3 s (27 irreducible k-points) to 3 s (126 irreducible k-points) on 4 vCPUs (AMD EPYC), summing to 9 s.", "Together these used 3.5 vCPU-hours."]}}